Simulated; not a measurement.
{"formula": "Ac3Ga5SiO14", "space_group": "P3", "property": "relaxed structure and formation energy", "method": {"name": "r²SCAN", "program": "dft", "known_error": "On oxides and halides in our tests, it missed measured formation enthalpies by 0.07 eV per atom and volumes by 1% on average."}, "notes": ["A learned potential took the relaxation's first steps, and DFT finished it. No distortion of lower symmetry was looked for, except any that an order of spins or orbitals brings, so the crystal may be unstable against one.", "The values with spin–orbit coupling rest on a further run, with no atom moved. All the others leave it out.", "The hull is built from a list of measured and predicted phases of these elements, in the same method. Most of those were relaxed by a learned potential and then loosely by DFT, which in a few left the potential's cell as it was.", "A label such as Ga1 counts that element's sites, in the structure's order.", "Our list of phases has no other structure of this formula, so none was compared.", "Actinium has no stable isotope, so this crystal is radioactive.", "The gap in r²SCAN is typically 20 to 30% too narrow, by our tests."], "values": {"formation_energy_eV_per_atom": -2.812, "energy_above_hull_meV_per_atom": 0, "cohesive_energy_eV_per_atom": 5.82, "band_gap_eV": 4.06, "gap_is_direct": true, "least_direct_gap_eV": 4.06, "density_g_per_cm3": 6.9, "volume_Å3_per_atom": 13.42, "magnetic_order": "none", "formation_energy_with_spin_orbit_eV_per_atom": -2.81, "band_gap_with_spin_orbit_eV": 4.05, "least_direct_gap_with_spin_orbit_eV": 4.06, "dimensions_of_bonding": 3, "is_polar": true, "nearest_neighbours_Å": {"Si–O": 1.62, "Ga–O": 1.81, "Ac–O": 2.44}, "neighbours": {"Ga1": "4 O (1 at 1.81 and 3 at 1.84 Å) [GaO₄ tetrahedron, angles 104 to 115°]", "Ga2": "6 O (3 at 1.98 and 3 at 2.03 Å) [GaO₆ octahedron, angles 84 to 101°]", "Ga3": "5 O (4 at 1.82 to 1.98 and 1 at 2.47 Å)", "Ac": "8 O at 2.44 to 3.06 Å [1 more O at 3.65 Å]", "Si": "4 O (1 at 1.62 and 3 at 1.64 Å) [SiO₄ tetrahedron, angles 104 to 114°]", "O1": "1 Ga at 1.81 Å and 3 Ac at 2.60 Å", "O2": "1 Si at 1.62 Å and 3 Ac at 2.79 Å", "O3": "2 Ga at 1.84 and 1.87 Å (124° apart) and 2 Ac at 2.52 and 3.06 Å", "O4": "3 Ga (1 at 1.82, 1 at 2.03 and 1 at 2.47 Å, the nearest two 110° apart) and 1 Ac at 2.46 Å", "O5": "2 Ga at 1.82 and 1.98 Å (120° apart) and 1 Ac at 2.44 Å", "O6": "1 Si at 1.64 Å, 1 Ga at 1.98 Å (Si–O–Ga 129°) and 2 Ac at 2.74 and 2.78 Å"}, "shortest_distances_of_other_pairs_Å": {"Ga–Ga": 3.15, "Ga–Si": 3.28, "Ac–Si": 3.45, "Ga–Ac": 3.49}, "lowest_mixture_of_other_formulas": [{"formula": "AcGaO3", "space_group": "Pm-3m", "share_of_atoms": 0.435, "formation_energy_eV_per_atom": -2.963, "structure_is_from": "the Materials Project"}, {"formula": "Ga2O3", "space_group": "C2/m", "share_of_atoms": 0.326, "formation_energy_eV_per_atom": -2.087, "structure_is_from": "the Materials Project"}, {"formula": "Ac2Si2O7", "space_group": "P2_1/c", "share_of_atoms": 0.239, "formation_energy_eV_per_atom": -3.51, "structure_is_by_analogy": true}], "energy_above_that_mixture_meV_per_atom": -4}, "structure": {"cell": {"a": 8.329, "c": 5.138}, "sites": [["Ga", "1a", 0, 0, 0], ["Ga", "1b", "1/3", "2/3", 0.4653], ["Ga", "3d", 0.1002, 0.4337, 0.9832], ["Ac", "3d", 0.3288, 0.246, 0.4872], ["Si", "1c", "2/3", "1/3", 0.9425], ["O", "1a", 0, 0, 0.6478], ["O", "1c", "2/3", "1/3", 0.2571], ["O", "3d", 0.0075, 0.2045, 0.1489], ["O", "3d", 0.1232, 0.6093, 0.2151], ["O", "3d", 0.2222, 0.7819, 0.6826], ["O", "3d", 0.5159, 0.1345, 0.8112]], "relaxed_in": "r²SCAN", "before_relaxation": {"source": "a guess, made by putting other elements into another crystal's structure, and relaxing or resizing it with learned potentials", "space_group": "P3", "cell": {"a": 8.317, "c": 5.141}, "sites": [["Ga", "1a", 0, 0, 0], ["Ga", "1b", "1/3", "2/3", 0.4797], ["Ga", "3d", 0.096, 0.4323, 0.9882], ["Ac", "3d", 0.3274, 0.2463, 0.4839], ["Si", "1c", "2/3", "1/3", 0.9463], ["O", "1a", 0, 0, 0.6487], ["O", "1c", "2/3", "1/3", 0.26], ["O", "3d", 0.0197, 0.2074, 0.1607], ["O", "3d", 0.1175, 0.5954, 0.2389], ["O", "3d", 0.212, 0.7707, 0.7037], ["O", "3d", 0.5127, 0.1354, 0.8172]]}}, "notes_on_the_results": {"notes": ["Through its 4 O, Ga1 shares edges with 3 Ac, and corners with 3 Ga (Ga–O–Ga 124°) and 3 Ac. Through its 6 O, Ga2 shares edges with 3 Ga and 3 Ac, and corners with 3 Ga (Ga–O–Ga 120°). Through its 5 O, Ga3 shares edges with 1 Ga and 1 Ac, and corners with 4 Ga (Ga–O–Ga 102 to 124°), 5 Ac and 1 Si. Through its 8 O, Ac shares edges with 3 Ga, 4 Ac and 1 Si, and corners with 6 Ga and 1 Si. Through its 4 O, Si shares edges with 3 Ac, and corners with 3 Ga and 3 Ac.", "The formation energy is relative to α-Ga, fcc Ac, diamond Si and O₂ molecules.", "No moments survive from a start with parallel spins.", "The band gap is direct, at Γ. The valence bands are as high at a point near k = (0.2, 0, 0), to within 0.01 eV. Here k is in the reciprocal axes of the conventional cell."]}, "run_times": {"relaxation_and_ground_state": ["The learned potential PET-MAD, first guess at the structure, which DFT may not use (23 atoms): 10 s on 4 vCPUs (AMD EPYC).", "r²SCAN single point, 2 runs (23 atoms): 35 s (24 k-points) and 2.5 min (36 k-points, spin-polarised) on 4 vCPUs (Intel Xeon).", "r²SCAN single point (23 atoms, 162 k-points): 37 s on 16 vCPUs (Intel Xeon).", "r²SCAN relaxation (23 atoms, 36 k-points, 11 steps): 2.0 min on 16 vCPUs (Intel Xeon).", "r²SCAN single point with band energies, 2 runs (23 atoms, 36 k-points): 15 s (bands at 25 k-points) and 56 s (bands at 60 k-points) on 16 vCPUs (Intel Xeon).", "r²SCAN+SOC single point with band energies (23 atoms, 24 k-points, bands at 8 k-points): 2.0 min on 16 vCPUs (Intel Xeon).", "Together these used 1.7 vCPU-hours."]}}